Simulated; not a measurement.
{"formula": "MgNbMn4", "space_group": "F-43m", "property": "orbital make-up of the electronic states", "method": {"name": "r²SCAN, with Löwdin's projections of the states", "program": "our DFT code", "known_error": "In our tests on 61 crystals, our DFT code and VASP agreed within 0.05 eV on a centre and 1 point on a share nine times in ten, but another choice of orbitals often changes a share by 10 to 60% of itself, and typically moves a centre by 0.1 eV, or by 0.3 for an early metal's d and 0.7 for a metal's p."}, "notes": ["Our DFT code projects the states on free atoms' orbitals, made orthogonal by Löwdin's method, and our own script averages over energy, so counts and shares are approximate.", "A shell's centre is the mean energy of the middle 80% of its filled states, over all its element's atoms, and its marks are the means around their 10% and 90% points. Its count includes its share of the bonds, so a formally empty shell has one too.", "Energies are from the Fermi level, and states are counted down to −12 eV, or −17 for Nb 4d. A shell may have gaps between its marks, so its centre is a mean and needn't be a level. Weight in a distant band can pull a mark far out, and the centre too.", "Densities of states are of both spins, and are converged to about 5%, except beside narrow peaks and in dips. Those at the Fermi level are averaged over about 0.1 eV, so beside a steep edge they take in its tail.", "The rest of the states lies in shells that aren't named, such as most elements' outer s, or in no orbital, as between the atoms. Most metals' empty p shells aren't projected on, so their neighbours' counts and shares take in part of that weight.", "The remaining notes are on the crystal's structure and ground state.", "r²SCAN can give a metal moments that are too large, or that the real one lacks, and can choose the wrong order."], "caution": "The crystal's structure or ground state is in some doubt; see the notes after the results.", "structure": {"cell": {"a": 7.04}, "sites": [["Mg", "4a", 0, 0, 0], ["Nb", "4c", 0.25, 0.25, 0.25], ["Mn", "16e", 0.6257, 0.6257, 0.6257]], "relaxed_in": "r²SCAN", "starting_structure": "a calculated one from the Alexandria database"}, "values": {"filled_shells": {"Nb 4d": {"electrons_per_atom": 4.6, "centre_eV": -1.99, "lower_mark_eV": -4.1, "upper_mark_eV": -0.6}, "Mn 3d": {"electrons_per_atom": 5.8, "centre_eV": -2.42, "lower_mark_eV": -4.1, "upper_mark_eV": -0.8}}, "states_at_the_fermi_level_per_eV_per_atom": 0.58, "mean_states_per_eV_per_atom_in_ranges_from_the_fermi_level": {"−1.5 to 0 eV": 1.04, "−0.3 to 0 eV": 0.56, "0 to 0.3 eV": 0.77, "0 to 1.5 eV": 0.92}, "shares_at_the_fermi_level_percent": {"Mn 3d": 62, "Nb 4d": 18, "the rest": 20}, "states_at_the_fermi_level_per_eV_per_atom_of_its_element": {"Nb 4d": 0.63, "Mn 3d": 0.53}}, "ground_state": {"method": "r²SCAN", "program": "our DFT code", "energy_above_hull_meV_per_atom": 109, "magnetic_order": "antiferromagnetic"}, "notes_on_the_results": {"notes": ["Within 1.5 eV of the Fermi level the density of states, per eV and atom and averaged over about 0.1 eV, is highest (2.08) at −1.40 eV. Within 1.5 eV of the Fermi level it is lowest (0.42) at −0.30 eV.", "The remaining notes are on the crystal's structure and ground state.", "In its magnetic order, a distortion strains the crystal by up to 0.5% and shifts atoms by up to 0.03 Å, which is averaged out in the structure that is given."]}, "run_times": {"this_property": ["Our DFT code, r²SCAN single point with density of states (12 atoms, 245 k-points, 1,690-point k-mesh for the density of states, spin-polarised): 50 s on 16 vCPUs (AMD EPYC)."]}}